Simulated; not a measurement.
{"formula": "K2BiNpS4", "space_group": "P2/m", "property": "refractive index and optical absorption", "method": {"name": "r²SCAN+rVV10 by independent particles, moved to HSE06's gap, without excitons, local fields, phonons or spin–orbit coupling", "program": "dft", "known_error": "In our test on PbTe, whose gap spin–orbit coupling nearly closes, this method falsely made it a solar cell of 28% efficiency."}, "notes": ["In a magnet one shift for all transitions is crude, and those within an ion's own shell, which colour many such crystals, are missing. With Bi and Np, spin–orbit coupling could lower the edge by anything from almost nothing to about 1.2 eV, and no value from this spectrum is corrected for that. If p, d or f levels of Bi and Np form a band edge, spin–orbit coupling mixes them, which can brighten a weak or forbidden transition, though not one that parity forbids, and can shrink the spread between polarisations. r²SCAN+rVV10 misplaces the f levels of Np, so the transitions from or to them are unreliable.", "Spin–orbit coupling, which is left out, splits a partly filled f shell, and may change the gap and this spectrum markedly.", "The onsets share the error of HSE06's gap. We have no test on such magnets, and in our tests on four magnetic dioxides of actinides HSE06 missed the measured gap by 0.3 eV on average.", "The remaining notes are on the crystal's structure and ground state.", "A partly filled 5f shell has several states in r²SCAN, and a calculation can end in one that is up to 0.1 eV per atom above the lowest, with another gap and another ranking of the magnetic orders.", "The ground state's moments on neptunium are the spins alone, without the orbital moments that spin–orbit coupling brings. The real moments on neptunium, and their order, may be quite different, or they may vanish.", "r²SCAN puts the filled 5f levels of neptunium too high and the empty ones too low, so the real gap may be much wider than r²SCAN's.", "The ground state's two gaps alone don't show whether spin–orbit coupling has inverted the bands.", "With spin–orbit coupling a gap in r²SCAN+rVV10 is usually too narrow, unless the bands are inverted, so it needn't be nearer the real one than the gap without.", "r²SCAN+rVV10 can choose the wrong magnetic order, or give one to a crystal that really has none."], "caution": "Some of these results are doubtful; see the notes after them.", "structure": {"cell": {"a": 7.167, "b": 4.136, "c": 7.661, "beta": 108.08}, "sites": [["K", "1a", 0, 0, 0], ["K", "1e", 0.5, 0.5, 0], ["Bi", "1f", 0, 0.5, 0.5], ["Np", "1g", 0.5, 0, 0.5], ["S", "2m", 0.2392, 0, 0.7118], ["S", "2n", 0.2652, 0.5, 0.2894]], "relaxed_in": "r²SCAN+rVV10", "starting_structure": "a calculated one from the Alexandria database"}, "values": {"refractive_index_at_long_wavelengths": 2.45, "electronic_permittivity": 6.0, "refractive_index_at_589_nm": 2.72, "refractive_index_at_589_nm_by_polarisation": {"perpendicular to the ab plane": 2.49, "along a": 2.71, "along b": 2.95}, "birefringence_at_long_wavelengths": 0.247, "birefringence_at_589_nm": 0.461, "abbe_number": null, "onset_of_direct_absorption_at_1_per_μm_eV": 1.91, "onset_above_band_gap_eV": 0.19, "onset_of_direct_absorption_at_10_per_μm_eV": 3.92, "direct_absorption_at_589_nm_per_μm": 1.3, "efficiency_of_an_ideal_solar_cell_0.5_μm_thick_by_direct_absorption_percent": 20.9}, "ground_state": {"method": "r²SCAN+rVV10", "program": "dft", "energy_above_hull_meV_per_atom": 0, "magnetic_order": "antiferromagnetic"}, "notes_on_the_results": {"notes": ["Spin–orbit coupling takes much of r²SCAN+rVV10's gap, so this spectrum, which lacks it, may be far from the real one.", "Every transition is moved up by 0.81 eV, which makes the least direct gap 1.77 eV, as in HSE06. The band gap in HSE06 is 1.72 eV, and without phonons nothing is absorbed between the two.", "The transition across r²SCAN+rVV10's least direct gap is forbidden or nearly so: its Kane energy 2|p|²/m is under 0.01 eV. The first transition at that point whose mean Kane energy is 1 eV or more lies 2.16 eV higher.", "Some polarisation reaches 1 per μm at 1.88 eV, and at 2.23 eV all of them do, a spread of 0.35 eV. The first polarisation lies along b and the last at 9° from c, 90° apart.", "Up to 9 eV, the mean ε₂, smoothed by 0.1 eV, has peaks of 1.6 at 2.4 eV and 12 at 5.6 eV.", "Light of 589 nm lies above the direct gap, so the index there is the real part of a complex one, which we haven't tested and which can change fast with the wavelength. The mean index doesn't rise from 656 nm to 486, where it is 2.68 and 2.67, so it has no Abbe number.", "Sunlight (AM1.5G) offers 21.8 mA/cm² above the band gap of 1.72 eV, of which a film 500 nm thick on a mirror, with no reflection at its front, absorbs 16.0. With only the radiative loss of a perfect absorber with that gap, a film's efficiency would be 20.9%."]}, "run_times": {"this_property": ["HSE06 single point with band energies, 2 runs (16 atoms, 18 k-points, bands at 8 k-points, spin-polarised): 14 to 18 min each on 16 vCPUs (Intel Xeon).", "PBEsol+U single point, 2 runs (16 atoms, 6 k-points, spin-polarised): 21 s to 5.7 min each on 4 vCPUs (Intel Xeon).", "PBEsol+U search for the lowest filling of the orbitals (16 atoms, 6 k-points, spin-polarised, light settings): 3.4 min on 4 vCPUs (Intel Xeon).", "r²SCAN+rVV10 single point with independent-particle optics, 2 runs (16 atoms, 100 k-points, spin-polarised): 1.7 min (1 k-point for the optics, 49 empty bands) and 22 min (102 empty bands, k·p interpolation between the k-points) on 16 vCPUs (Intel Xeon).", "Together these used 16 vCPU-hours."]}}